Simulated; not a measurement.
{"formula": "Ba2Ti3S8", "space_group": "C2/m", "property": "lattice thermal conductivity", "of": {"temperature_K": 600}, "method": {"name": "the phonons' Boltzmann equation by relaxation times, with three-phonon and isotope scattering, and wave-like tunnelling between branches, on forces from r²SCAN+rVV10", "program": "The DFT code and phono3py 4.13, with our own scripts for the force constants", "known_error": "In our tests near 300 K, some in PBEsol, crystals that were too anharmonic for this method or had imaginary modes came out at 0.3 to 4 times the measured value."}, "notes": ["The crystal is taken as perfectly ordered, and any mixing of its elements on one kind of site, as in a solid solution, would usually lower the conductivity, and greatly if their masses differ widely.", "An element's sites are numbered in the order in which the structure lists them.", "Wavevectors q are in the reciprocal axes of the conventional cell."], "caution": "Some of these results are doubtful; see the notes after them.", "structure": {"cell": {"a": 14.73, "b": 7.216, "c": 6.308, "beta": 107.39}, "sites": [["Ba", "4i", 0.2593, 0, 0.8192], ["Ti", "2a", 0, 0, 0], ["Ti", "4h", 0, 0.2615, 0.5], ["S", "4i", 0.0949, 0, 0.3891], ["S", "4i", 0.3947, 0, 0.533], ["S", "8j", 0.0928, 0.2353, 0.888]], "relaxed_in": "r²SCAN+rVV10", "starting_structure": "a calculated one from the Alexandria database"}, "values": {"conductivity_W_per_m_K": null}, "ground_state": {"method": "r²SCAN+rVV10", "program": "dft", "energy_above_hull_meV_per_atom": 104, "magnetic_order": "none"}, "notes_on_the_results": {"notes": ["The conductivity isn't settled, since the fitted force constants give imaginary phonons, among them one of 6i cm⁻¹ at q = (1/3, 0, −1/12) (in the Brillouin zone of C2/m), moving the atoms mostly along b, with 42% of its kinetic energy on Ba, 36% on S (19% on S3) and 22% on Ti (15% on Ti2), which may be the fit's error or a real instability.", "With the imaginary modes simply left out, phono3py gives 0.95 W/(m K) at 600 K, as a mean over directions, with principal values from 0.74 to 1.2. That is by relaxation times and tunnelling, and without four-phonon scattering. It may be far off, and counts as no value. In our test in DFT, five real crystals with modes of up to 110i cm⁻¹ came out at 0.3 to 1.9 times their measured conductivities.", "Its harmonic spectrum, by frozen waves, leaves it unsettled whether any mode is imaginary. The lowest came out at 7i cm⁻¹ at q = (1, 0, 1/2).", "The remaining notes are on the crystal's structure and ground state.", "At its size, the gap in r²SCAN+rVV10 is typically 20 to 40% too narrow, by our tests, and can be under half the real one."]}, "run_times": {"this_property": ["Drawing of randomly displaced supercells: 1 s on 4 vCPUs (AMD EPYC).", "r²SCAN+rVV10 single point, 112 runs: from 6 s (52 atoms, 4 k-points) to 46 s (65 atoms, 6 k-points) on 16 vCPUs, summing to 26 min.", "r²SCAN DFPT permittivity and Born charges with their ground state (13 atoms, 75 k-points, further k-points of its own for the field's response): 40 s on 16 vCPUs (AMD EPYC).", "phono3py, harmonic phonons, after a fit of force constants to given forces (13 atoms, 810 q-points): 80 s on 16 vCPUs (AMD EPYC).", "phono3py, phonon Boltzmann transport by relaxation times with three-phonon scattering, after a fit of force constants to given forces (13 atoms, 810 q-points): 6.7 min on 16 vCPUs (AMD EPYC).", "Together these used 9.3 vCPU-hours."]}}